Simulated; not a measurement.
{"material": "amorphous Si₄₀Al₂₅Ge₂₂B₁₃ oxide", "family": "silicate glasses and oxynitrides", "design": {"base": "Si", "second": "Al", "second_percent": 25, "third": "Ge", "third_percent": 22, "fourth": "B", "fourth_percent": 13, "nitrogen": 0}, "nominal_atomic_percent": {"Al": 8.9, "B": 4.63, "Ge": 7.83, "O": 64.41, "Si": 14.23}, "method": "One cell of this glass, which learned potentials quenched from the melt and DFT then relaxed. One cell's values scatter about the glass's. Springs kept the hot anions from pairing. So fast a quench leaves more disorder than a real glass has, and the composition may really crystallise or unmix. VASP then calculated the cells in r²SCAN+rVV10 at one k-point, without spin. A cell counts as relaxed if no force is over 0.15 eV/Å. A learned potential proposes how the ions follow a strain or a field, and directions in which it slides are pinned. That can leave one cell's modulus a fifth too high. The moduli are Voigt's averages, an upper bound. Neighbours are counted within 1.32 times the cation's usual distance to its three nearest anions, and their means are over the cations. The mean bond length averages each kind of bond's median. The formation energy is from the elements' crystals and molecules, whose runs had their own cutoff and k-meshes, with no correction. The electrons' responses are plain r²SCAN's. The spectrum is of independent electrons on a finer mesh, with the empty bands raised by HSE06's shift. Tauc's line is fitted where α is 30,000 to 200,000 per cm, and no gap is given where it ends well below the cells' lowest transitions. The index is at 633 nm, from ε∞ in a finite field, with that spectrum's dispersion.", "check_against_measurements": {"summary": "Against measurements on dense films and bulk glasses of oxides and oxynitrides, this method's mean error, and its root-mean-square error in a change, were: density 1% low and 5% (45 cases); Young's modulus 18% low and 21% (29 cases); index 1% high and 3% (34 cases); dielectric constant κ 3% low and 37% (76 cases); Tauc gap 13% low and 23% (31 cases, and 1 with no value). Over amorphous materials of all sorts, they were 1% high and 2% for 50 bond lengths, and 1% high and 13% for 53 coordination numbers. No formation energy or thermal conductivity was compared.", "properties": {"density": {"bar": "met", "least_change_taken_as_resolved": "12%"}, "Young's modulus": {"bar": "missed, with an error in a change of 21% (23% among films), against a bar of 11% and 64% for predicting no change", "least_change_taken_as_resolved": "26%"}, "refractive index": {"bar": "missed, with an error in a change of 4.1% among films, against a bar of 3.5% and 19% for predicting no change", "least_change_taken_as_resolved": "7%"}, "dielectric constant κ": {"bar": "missed, with an error in a change of 37% (45% among films), against a bar of 15% and 90% for predicting no change", "least_change_taken_as_resolved": "57%"}, "Tauc gap": {"bar": "missed, with an error in a change of 23%, against a bar of 9% and 39% for predicting no change", "least_change_taken_as_resolved": "26%"}, "mean bond length": {"bar": "missed, with an error in a change of 2.7% among films, against a bar of 2% and 22% for predicting no change", "least_change_taken_as_resolved": "4%"}, "mean coordination number": {"bar": "missed, with an error in a change of 13% (15% among films), against a bar of 10% and 69% for predicting no change", "least_change_taken_as_resolved": "17%"}}}, "caution": "Some of these results are doubtful; see the notes after them.", "atoms_in_the_cell": {"Al": 9, "B": 5, "Ge": 8, "O": 65, "Si": 14}, "density_g_per_cm3": 2.734, "youngs_modulus_gpa": 68.591, "mean_coordination": 4.028, "mean_bond_length_angstrom": 1.676, "formation_energy_ev_per_atom": -2.626, "static_dielectric_constant": 5.331, "refractive_index": 1.549, "tauc_gap_ev": 4.921, "bulk_modulus_gpa": 47.279, "shear_modulus_gpa": 27.258, "electronic_dielectric_constant": 2.365, "hse06_gap_between_levels_at_gamma_ev": 4.751, "failures": [], "structure_from_the_learned_potential": {"cubic_cell_side_angstrom": 11.205, "positions_angstrom": {"Al": [[3.22, 2.327, 2.492], [4.637, 11.163, 0.517], [4.697, 6.857, 5.633], [7.642, 6.944, 6.048], [0.02, 8.173, 11.089], [2.3, 9.793, 10.661], [9.705, 6.868, 8.486], [0.53, 8.97, 2.96], [9.57, 5.549, 4.482]], "B": [[7.957, 2.641, 11.116], [4.372, 2.261, 10.975], [1.954, 7.204, 4.848], [2.298, 0.678, 6.423], [2.167, 10.935, 2.181]], "Ge": [[10.788, 10.992, 0.697], [3.411, 0.839, 8.65], [7.507, 3.561, 5.823], [8.998, 8.997, 4.242], [8.753, 9.756, 7.259], [6.102, 8.869, 10.348], [0.112, 2.257, 9.926], [7.037, 6.292, 1.079]], "O": [[10.801, 1.437, 0.164], [2.85, 10.753, 0.869], [5.932, 5.049, 0.577], [8.713, 5.407, 8.504], [7.389, 10.049, 10.122], [8.636, 5.688, 0.806], [3.317, 7.721, 4.594], [2.357, 9.541, 2.932], [10.491, 9.688, 3.962], [5.01, 8.813, 2.951], [1.932, 8.04, 10.883], [6.315, 11.055, 1.055], [1.39, 5.711, 0.605], [7.66, 9.061, 3.12], [4.114, 7.089, 7.269], [9.135, 4.63, 3.126], [8.513, 7.983, 7.471], [0.411, 9.954, 10.726], [0.547, 1.01, 8.788], [4.575, 9.58, 10.811], [8.135, 2.949, 7.537], [6.733, 7.829, 0.371], [10.735, 4.078, 1.107], [10.965, 5.012, 5.263], [1.314, 10.934, 6.59], [10.077, 3.179, 9.163], [10.391, 10.03, 7.811], [2.641, 10.634, 9.21], [6.676, 6.634, 2.75], [10.149, 7.549, 9.964], [0.655, 10.806, 2.081], [1.204, 4.237, 7.325], [8.2, 2.007, 5.342], [11.066, 8.202, 1.574], [4.324, 1.798, 1.054], [8.184, 5.13, 5.58], [6.245, 7.764, 5.03], [1.887, 1.935, 6.082], [8.003, 0.181, 7.599], [4.099, 3.04, 3.765], [5.864, 3.28, 5.679], [3.757, 6.156, 10.844], [8.344, 3.045, 1.148], [3.585, 0.451, 6.915], [5.984, 8.001, 8.872], [8.982, 7.259, 4.794], [2.088, 3.44, 1.802], [0.991, 7.606, 4.046], [2.859, 2.495, 8.454], [5.396, 5.394, 9.127], [1.926, 6.321, 5.854], [7.686, 3.568, 10.123], [8.288, 9.858, 5.59], [6.376, 6.203, 6.952], [10.242, 1.223, 6.731], [7.844, 1.342, 10.755], [2.628, 0.768, 2.911], [9.087, 10.626, 0.921], [4.773, 5.471, 4.625], [4.524, 1.14, 10.099], [1.292, 3.379, 10.502], [4.287, 3.515, 10.553], [3.157, 7.243, 1.94], [11.028, 6.527, 7.443], [3.551, 3.932, 6.281]], "Si": [[8.662, 1.438, 6.803], [4.524, 3.944, 4.985], [2.38, 3.178, 7.034], [5.397, 6.682, 8.141], [4.861, 5.019, 10.587], [3.467, 8.358, 3.056], [0.035, 0.179, 7.484], [9.231, 4.365, 1.569], [0.631, 5.54, 6.499], [2.576, 6.775, 0.508], [6.402, 8.087, 3.407], [1.103, 4.113, 0.766], [8.668, 3.887, 8.892], [7.673, 11.063, 0.193]]}}, "structure_relaxed_by_dft": {"cubic_cell_side_angstrom": 11.197, "positions_angstrom": {"Al": [[3.227, 2.318, 2.501], [4.625, 11.156, 0.524], [4.709, 6.867, 5.633], [7.646, 6.948, 6.045], [0.026, 8.182, 11.079], [2.339, 9.766, 10.651], [9.686, 6.869, 8.48], [0.533, 8.971, 2.964], [9.564, 5.555, 4.476]], "B": [[7.942, 2.632, 11.113], [4.365, 2.26, 10.973], [1.951, 7.201, 4.853], [2.302, 0.672, 6.402], [2.17, 10.926, 2.186]], "Ge": [[10.786, 10.978, 0.696], [3.416, 0.833, 8.634], [7.503, 3.573, 5.82], [8.997, 9.005, 4.235], [8.731, 9.759, 7.262], [6.082, 8.858, 10.347], [0.116, 2.254, 9.909], [7.046, 6.288, 1.083]], "O": [[10.782, 1.43, 0.151], [2.846, 10.747, 0.87], [5.934, 5.047, 0.585], [8.689, 5.414, 8.505], [7.374, 10.035, 10.112], [8.645, 5.685, 0.794], [3.321, 7.711, 4.592], [2.358, 9.525, 2.924], [10.491, 9.703, 3.96], [5.011, 8.8, 2.934], [1.933, 8.024, 10.886], [6.298, 11.023, 1.059], [1.406, 5.685, 0.626], [7.662, 9.063, 3.103], [4.098, 7.08, 7.264], [9.115, 4.634, 3.125], [8.499, 7.978, 7.464], [0.435, 9.946, 10.719], [0.563, 1.013, 8.767], [4.545, 9.563, 10.812], [8.127, 2.96, 7.531], [6.723, 7.83, 0.388], [10.723, 4.06, 1.101], [10.965, 4.999, 5.237], [1.302, 10.928, 6.562], [10.067, 3.185, 9.161], [10.374, 10.022, 7.813], [2.645, 10.621, 9.2], [6.687, 6.627, 2.758], [10.157, 7.546, 9.951], [0.661, 10.805, 2.086], [1.189, 4.227, 7.321], [8.195, 2.02, 5.33], [11.058, 8.207, 1.574], [4.318, 1.795, 1.062], [8.188, 5.143, 5.584], [6.251, 7.772, 5.022], [1.901, 1.936, 6.065], [7.976, 0.193, 7.598], [4.106, 3.049, 3.763], [5.855, 3.3, 5.697], [3.766, 6.155, 10.829], [8.329, 3.044, 1.152], [3.59, 0.437, 6.901], [5.964, 7.996, 8.866], [8.98, 7.263, 4.786], [2.076, 3.412, 1.819], [0.988, 7.61, 4.05], [2.868, 2.495, 8.439], [5.409, 5.384, 9.117], [1.918, 6.32, 5.862], [7.668, 3.558, 10.115], [8.286, 9.865, 5.586], [6.356, 6.213, 6.928], [10.226, 1.223, 6.728], [7.826, 1.331, 10.758], [2.649, 0.757, 2.927], [9.082, 10.602, 0.914], [4.774, 5.484, 4.616], [4.516, 1.131, 10.101], [1.302, 3.368, 10.501], [4.289, 3.515, 10.555], [3.161, 7.227, 1.94], [10.99, 6.511, 7.422], [3.539, 3.956, 6.275]], "Si": [[8.646, 1.443, 6.793], [4.52, 3.959, 4.985], [2.376, 3.18, 7.023], [5.385, 6.674, 8.134], [4.871, 5.014, 10.578], [3.468, 8.344, 3.056], [0.035, 0.175, 7.472], [9.223, 4.356, 1.569], [0.621, 5.527, 6.489], [2.58, 6.757, 0.51], [6.406, 8.089, 3.398], [1.102, 4.091, 0.776], [8.655, 3.89, 8.891], [7.663, 11.041, 0.201]]}}, "notes_on_the_results": {"known_limit": "Over the 6 cells of amorphous Si₄₀Al₂₅Ge₂₂B₁₃ oxide, 2 of the 29 B atoms have only two neighbours. The learned potential's fast quench often leaves such atoms, so boron's coordination here, and the properties that depend on it, needn't be a real glass's."}, "run_times": ["melt and quench on the learned potential PET-MAD-S 1.6 (with VASP's single points, to correct its pressure), 6 runs (101 to 104 atoms): 4,538 to 8,718 s each on 4 vCPUs (AMD EPYC, Intel Xeon).", "r²SCAN+rVV10 relaxation in VASP, 6 runs (101 to 104 atoms): 668 to 5,391 s each on 16 vCPUs (AMD EPYC, Intel Xeon).", "r²SCAN response to a field in VASP, 4 runs (101 to 104 atoms): 979 to 2,448 s each on 16 vCPUs (AMD EPYC, Intel Xeon).", "r²SCAN response to a field in VASP (again, by damped steps, as the Born charges had missed their sum rule), 2 runs (101 to 104 atoms): 1,166 to 2,370 s each on 16 vCPUs (AMD EPYC, Intel Xeon).", "r²SCAN+rVV10 force constants in VASP, 4 runs (101 to 104 atoms): 956 to 1,632 s each on 16 vCPUs (AMD EPYC, Intel Xeon).", "r²SCAN+rVV10 elastic constants in VASP, 6 runs (101 to 104 atoms): 1,434 to 2,307 s each on 16 vCPUs (AMD EPYC, Intel Xeon).", "HSE06 levels in VASP, 4 runs (101 to 104 atoms): 176 to 245 s each on 16 vCPUs (AMD EPYC, Intel Xeon).", "r²SCAN optical spectrum in VASP, 4 runs (101 to 104 atoms): 424 to 931 s each on 16 vCPUs (AMD EPYC, Intel Xeon)."]}